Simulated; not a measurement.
{"formula": "Ca3MoN3", "space_group": "Cmcm", "property": "Bader charges", "method": {"name": "r²SCAN, with Bader's analysis of the density", "program": "our DFT code", "known_error": "In our tests on over 100 crystals, our DFT code's and VASP's mean charges of an element differed by 0.01 e in the median, and by about 0.3 e at most, in perchlorates, where our DFT code's match a calculation with all the electrons."}, "notes": ["A Bader charge is not an oxidation state: in a salt it's usually smaller, and in an alloy it also counts how the atoms share the space.", "Our own script averages the atoms' charges, and gives any maximum of the density on a bond between two like atoms of a non-metal or metalloid to those atoms.", "Electrons between the atoms, as in an electride, count as an atom's unless the density has a maximum there.", "The remaining notes are on the crystal's structure and ground state.", "r²SCAN can give a metal moments that are too large, or that the real one lacks, and can choose the wrong order."], "caution": "The crystal's structure or ground state is in some doubt; see the notes after the results.", "structure": {"cell": {"a": 8.665, "b": 10.364, "c": 5.085}, "sites": [["Ca", "4c", 0, 0.1077, 0.25], ["Ca", "8g", 0.2182, 0.3852, 0.25], ["Mo", "4c", 0, 0.6893, 0.25], ["N", "4c", 0, 0.8749, 0.25], ["N", "8g", 0.2034, 0.6238, 0.25]], "relaxed_in": "r²SCAN", "starting_structure": "a calculated one from the Open Quantum Materials Database"}, "values": {"mean_charges_e": {"Ca": 1.43, "Mo": 0.91, "N": -1.73}, "mean_basin_volumes_Å3": {"Ca": 13.0, "Mo": 22.4, "N": 17.6}}, "ground_state": {"method": "r²SCAN", "program": "our DFT code", "energy_above_hull_meV_per_atom": 0, "magnetic_order": "antiferromagnetic"}, "notes_on_the_results": {"notes": ["The remaining notes are on the crystal's structure and ground state.", "Learned potentials relaxed some other structures of this formula and put them higher, and DFT didn't calculate them, so one may still be lower.", "The ground state's bands, in r²SCAN, touch or overlap only slightly, and that functional can close a real gap."]}, "run_times": {"this_property": ["Our DFT code, r²SCAN single point with Bader charges (28 atoms, 200 k-points, spin-polarised): 49 s on 16 vCPUs (AMD EPYC)."]}}